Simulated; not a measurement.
{"formula": "Nb2Rh2Pd", "space_group": "C2/m", "property": "relaxed structure and formation energy", "method": {"name": "r²SCAN", "program": "dft", "known_error": "On alloys and other crystals with few anions or none in our tests, it missed measured formation enthalpies by 0.05 eV per atom and volumes by 1.5% on average. Its competing phases and elements may have used any of our builds. Put on one zero, their energies agreed within 0.13 meV per atom in nine of ten, but about one magnetic run in fifty ended in another state."}, "notes": ["A learned potential took the relaxation's first steps, and DFT finished it. No distortion of lower symmetry was looked for, except any that an order of spins or orbitals brings, so the crystal may be unstable against one.", "The hull is built from a list of measured and predicted phases of these elements, in the same method. Most of those were relaxed by a learned potential and then loosely by DFT, which in a few left the potential's cell as it was.", "In our tests the cohesive energies of 22 transition metals missed by 0.4 eV per atom on average, and a compound carries its elements' errors in proportion.", "The states at the Fermi level are averaged over about 0.1 eV.", "The formation energy is relative to bcc Nb, fcc Rh and fcc Pd (ferromagnetic in r²SCAN, unlike the real metal; the moments lower that metal by about 10 meV per Pd atom).", "Our list of phases has no other structure of this formula, so none was compared."], "values": {"formation_energy_eV_per_atom": -0.396, "energy_above_hull_meV_per_atom": 77, "cohesive_energy_eV_per_atom": 5.97, "band_gap_eV": 0.0, "states_at_fermi_level_per_eV_per_atom": 0.81, "unenhanced_sommerfeld_coefficient_mJ_per_K2_per_mol_of_atoms": 1.9, "density_g_per_cm3": 10.64, "volume_Å3_per_atom": 15.55, "magnetic_order": "none", "dimensions_of_bonding": 3, "is_polar": false, "nearest_neighbours_Å": {"Nb–Rh": 2.67, "Nb–Pd": 2.74}, "neighbours": {"Nb": "6 Rh at 2.67 to 2.87 Å, 3 Pd (2 at 2.74 and 1 at 3.02 Å) and 3 Nb (1 at 2.75 and 2 at 2.99 Å) [cuboctahedron]", "Rh": "6 Nb at 2.67 to 2.87 Å, 3 Pd (2 at 2.78 and 1 at 2.79 Å) and 3 Rh (1 at 2.79 and 2 at 2.92 Å) [cuboctahedron]", "Pd": "6 Nb (4 at 2.74 and 2 at 3.02 Å) and 6 Rh (4 at 2.78 and 2 at 2.79 Å) [cuboctahedron]"}, "lowest_mixture_of_other_formulas": [{"formula": "NbRh", "space_group": "P4/mmm", "share_of_atoms": 0.5, "formation_energy_eV_per_atom": -0.452, "structure_is_from": "the Materials Project"}, {"formula": "NbPd2", "space_group": "Immm", "share_of_atoms": 0.3, "formation_energy_eV_per_atom": -0.436, "structure_is_from": "the Materials Project"}, {"formula": "NbRh3", "space_group": "P6_3/mmc", "share_of_atoms": 0.2, "formation_energy_eV_per_atom": -0.582, "structure_is_from": "the Materials Project"}], "energy_above_that_mixture_meV_per_atom": 77}, "structure": {"cell": {"a": 8.615, "b": 4.013, "c": 6.2, "beta": 133.5}, "sites": [["Nb", "4i", 0.4253, 0, 0.6376], ["Rh", "4i", 0.201, 0, 0.7895], ["Pd", "2a", 0, 0, 0]], "relaxed_in": "r²SCAN", "before_relaxation": {"source": "a calculated one from the Alexandria database", "space_group": "C2/m", "cell": {"a": 8.72, "b": 4.034, "c": 6.265, "beta": 133.72}, "sites": [["Nb", "4i", 0.4228, 0, 0.6345], ["Rh", "4i", 0.2002, 0, 0.7895], ["Pd", "2a", 0, 0, 0]]}}, "notes_on_the_results": {"notes": ["No lower state came from starting with parallel or opposed spins."]}, "run_times": {"relaxation_and_ground_state": ["The learned potential PET-MAD, first guess at the structure, which DFT may not use (5 atoms): 16 s on 4 vCPUs (AMD EPYC).", "r²SCAN single point, 11 runs (5 atoms): from 8 s (384 k-points, light settings) to 27 s (384 k-points, spin-polarised, light settings) on 4 vCPUs (Intel Xeon), summing to 3.2 min.", "r²SCAN single point, 5 runs (10 atoms, 192 k-points, spin-polarised, light settings): 12 to 16 s each on 16 vCPUs (Intel Xeon), summing to 65 s.", "r²SCAN relaxation (5 atoms, 500 k-points, 7 steps): 13 s on 16 vCPUs (Intel Xeon).", "r²SCAN single point with band energies (5 atoms, 640 k-points, bands at 774 k-points): 17 s on 16 vCPUs (Intel Xeon).", "Together these used 39 vCPU-minutes."]}}